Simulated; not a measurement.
{"formula": "Ni4Pt", "space_group": "I4/m", "property": "surface energy and work function", "of": {"face": "(1 2 1)", "termination": "Ni4Pt, with Ni4Pt at 2.08 Å beneath it as cut"}, "method": {"name": "r²SCAN on a slab", "program": "dft", "known_error": "In our r²SCAN tests on four faces of Fe and Ni, work functions were 0.25 to 1.0 eV too low, and Fe's mean surface energy matched measurement; other magnets' are untested."}, "notes": ["The slab was started in the crystal's magnetic order, and no other was tried at the face.", "The surface stress is rough: in our test on one face of a metal, it went from 0.8 to 1.9 N/m with the mesh and the thickness.", "The moments are sizes, for each element's outermost atoms, however deep those lie. Each is within a sphere whose radius is about 0.4 of its atom's shortest bond, so a change in that bond at the face changes the value by that alone.", "The cut breaks 32.2 Ni–Ni (2.47 to 2.59 Å) and 21.5 Ni–Pt (2.55 to 2.56 Å) bonds per nm², for the two new faces together.", "The slab is bare and stoichiometric. A learned potential (PET-OMat) chose its cut and starting positions, from which r²SCAN relaxed it. A reconstruction may have been missed, and no other thickness was tried.", "The values leave out spin–orbit coupling.", "The remaining notes are on the crystal's structure and ground state.", "r²SCAN can give a metal moments that are too large, or that the real one lacks, and can choose the wrong order."], "structure": {"cell": {"a": 5.677, "c": 3.602}, "sites": [["Ni", "8h", 0.1949, 0.404, 0], ["Pt", "2a", 0, 0, 0]], "relaxed_in": "r²SCAN", "starting_structure": "a calculated one from the Alexandria database", "slab": {"atoms": 25, "thickness_A": 10.4, "surface_cell": {"a": 4.4, "b": 6.72, "gamma": 109.0}}}, "values": {"surface_energy_J_per_m2": 1.94, "work_function_eV": 4.93, "tensile_surface_stress_averaged_over_directions_N_per_m": 2.4, "outer_atoms_move_out_from_slab_middle_A": {"Ni": -0.03, "Pt": 0.01}, "moment_within_spheres_of_topmost_atoms_μB": {"Ni": 0.92, "Pt": 0.34}, "their_moment_within_spheres_in_the_crystal_μB": {"Ni": 0.86, "Pt": 0.39}}, "ground_state": {"method": "r²SCAN", "program": "dft", "energy_above_hull_meV_per_atom": 5, "magnetic_order": "ferromagnetic"}, "run_times": {"this_property": ["The learned potential PET-OMat, first guess at the structure, which DFT may not use (5 atoms): 5 s on 4 vCPUs (AMD EPYC).", "The learned potential PET-OMat, screening and relaxations of candidate slabs, 3 runs (at most 96 atoms): from 34 s (1 face) to 2.5 min (15 faces) on 16 vCPUs (AMD EPYC), summing to 3.8 min.", "r²SCAN relaxation in a fixed cell, 3 runs (spin-polarised, cell with vacuum, 4 steps): from 25 s (15 atoms, 100 k-points) to 86 s (20 atoms, 81 k-points) on 16 vCPUs (AMD EPYC), summing to 3.3 min.", "r²SCAN single point, 6 runs (spin-polarised): from 38 s (15 atoms, 225 k-points, cell with vacuum) to 2.8 min (25 atoms, 117 k-points, cell with vacuum) on 16 vCPUs (AMD EPYC), summing to 8.8 min.", "Together these used 4.2 vCPU-hours.", "These runs were for 3 cuts of its faces together."]}}